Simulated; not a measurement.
{"formula": "HfAgGa", "space_group": "P-6m2", "property": "orbital make-up of the electronic states", "method": {"name": "r²SCAN, with Löwdin's projections of the states", "program": "our DFT code", "known_error": "In our tests on 61 crystals, our DFT code and VASP agreed within 0.05 eV on a centre and 1 point on a share nine times in ten, but another choice of orbitals often changes a share by 10 to 60% of itself, and typically moves a centre by 0.1 eV, or by 0.3 for an early metal's d and 0.7 for a metal's p."}, "notes": ["Our DFT code projects the states on free atoms' orbitals, made orthogonal by Löwdin's method, and our own script averages over energy, so counts and shares are approximate.", "A shell's centre is the mean energy of the middle 80% of its filled states, over all its element's atoms, and its marks are the means around their 10% and 90% points. Its count includes its share of the bonds, so a formally empty shell has one too.", "Energies are from the Fermi level, and states are counted down to −12 eV, or −17 for Hf 5d, Ga 4s and Ga 4p. A shell may have gaps between its marks, so its centre is a mean and needn't be a level. Weight in a distant band can pull a mark far out, and the centre too.", "Densities of states are of both spins, and are converged to about 5%, except beside narrow peaks and in dips. Those at the Fermi level are averaged over about 0.1 eV, so beside a steep edge they take in its tail.", "The rest of the states lies in shells that aren't named, such as most elements' outer s, or in no orbital, as between the atoms. Most metals' empty p shells aren't projected on, so their neighbours' counts and shares take in part of that weight.", "These states are calculated without spin–orbit coupling, which would split Hf 5d."], "caution": "The crystal's structure or ground state is in some doubt; see the notes after the results.", "structure": {"cell": {"a": 4.474, "c": 3.084}, "sites": [["Hf", "1a", 0, 0, 0], ["Ag", "1d", "1/3", "2/3", 0.5], ["Ga", "1f", "2/3", "1/3", 0.5]], "relaxed_in": "r²SCAN", "starting_structure": "a calculated one from the Alexandria database"}, "values": {"filled_shells": {"Hf 5d": {"electrons_per_atom": 3.1, "centre_eV": -2.18, "lower_mark_eV": -6.4, "upper_mark_eV": -0.2}, "Ag 4d": {"electrons_per_atom": 9.6, "centre_eV": -5.65, "lower_mark_eV": -6.4, "upper_mark_eV": -4.4}, "Ga 4s": {"electrons_per_atom": 1.2, "centre_eV": -6.88, "lower_mark_eV": -9.0, "upper_mark_eV": -2.7}, "Ga 4p": {"electrons_per_atom": 2.6, "centre_eV": -2.98, "lower_mark_eV": -6.7, "upper_mark_eV": -0.7}}, "states_at_the_fermi_level_per_eV_per_atom": 0.47, "mean_states_per_eV_per_atom_in_ranges_from_the_fermi_level": {"−1.5 to 0 eV": 0.55, "−0.3 to 0 eV": 0.63, "0 to 0.3 eV": 0.39, "0 to 1.5 eV": 0.41}, "shares_at_the_fermi_level_percent": {"Hf 5d": 71, "Ga 4p": 14, "Ag 4d": 5, "Ga 4s": 1, "the rest": 9}, "states_at_the_fermi_level_per_eV_per_atom_of_its_element": {"Hf 5d": 1.01, "Ag 4d": 0.072, "Ga 4s": 0.009, "Ga 4p": 0.2}}, "ground_state": {"method": "r²SCAN", "program": "our DFT code", "energy_above_hull_meV_per_atom": 139, "magnetic_order": "none"}, "notes_on_the_results": {"notes": ["Within 1.5 eV of the Fermi level the density of states, per eV and atom and averaged over about 0.1 eV, is highest (0.72) at −0.25 eV. It stays above half of that from −2.18 to +0.18 eV, which reaches beyond those 1.5 eV. Within 1.5 eV of the Fermi level it is lowest (0.30) at +0.40 eV.", "The remaining notes are on the crystal's structure and ground state.", "Learned potentials relaxed some other structures of this formula and put them higher, and DFT didn't calculate them, so one may still be lower."]}, "run_times": {"this_property": ["Our DFT code, r²SCAN single point with density of states (3 atoms, 972 k-points, 6,069-point k-mesh for the density of states): 32 s on 4 vCPUs (Intel Xeon)."]}}